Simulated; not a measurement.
{"formula": "Li2Sn5", "space_group": "P4/mbm", "property": "relaxed structure and formation energy", "method": {"name": "r²SCAN", "program": "dft", "known_error": "On alloys and other crystals with few anions or none in our tests, it missed measured formation enthalpies by 0.05 eV per atom and volumes by 1.5% on average. Its competing phases and elements may have used one too. Put on one zero, their energies agreed within 0.13 meV per atom in nine of ten, but about one magnetic run in fifty ended in another state."}, "notes": ["A learned potential took the relaxation's first steps, and DFT finished it. No distortion of lower symmetry was looked for, except any that an order of spins or orbitals brings, so the crystal may be unstable against one.", "The values with spin–orbit coupling rest on a further run, with no atom moved. All the others leave it out.", "The hull is built from a list of measured and predicted phases of these elements, in the same method. Most of those were relaxed by a learned potential and then loosely by DFT, which in a few left the potential's cell as it was.", "The states at the Fermi level are averaged over about 0.1 eV.", "A label such as Sn1 counts that element's sites, in the structure's order.", "The formation energy is relative to bcc Li and grey Sn.", "Our list of phases has no other structure of this formula, so none was compared.", "r²SCAN puts grey tin, the reference for Sn, about 0.1 eV per atom too far below white tin, the metal (against the real difference in Mehl et al., arXiv:2010.07168). So a metal's formation energy can be about 0.1 eV too high for each Sn atom, as our fit to measured intermetallics also finds, with a wide scatter. That changes its energy above the hull only where elemental Sn is a competing phase."], "values": {"formation_energy_eV_per_atom": -0.151, "energy_above_hull_meV_per_atom": 37, "cohesive_energy_eV_per_atom": 2.93, "band_gap_eV": 0.0, "states_at_fermi_level_per_eV_per_atom": 0.38, "unenhanced_sommerfeld_coefficient_mJ_per_K2_per_mol_of_atoms": 0.89, "density_g_per_cm3": 6.14, "volume_Å3_per_atom": 23.46, "magnetic_order": "none", "formation_energy_with_spin_orbit_eV_per_atom": -0.15, "band_gap_with_spin_orbit_eV": 0.0, "states_at_fermi_level_with_spin_orbit_per_eV_per_atom": 0.37, "dimensions_of_bonding": 3, "is_polar": false, "nearest_neighbours_Å": {"Li–Sn": 2.98}, "neighbours": {"Li": "10 Sn (2 at 2.98, 4 at 3.07 and 4 at 3.19 Å) and 2 Li at 3.12 Å", "Sn1": "4 Li at 2.98 Å and 6 Sn (4 at 3.11 and 2 at 3.12 Å)", "Sn2": "4 Li (2 at 3.07 and 2 at 3.19 Å) and 6 Sn at 3.11 to 3.29 Å"}, "lowest_mixture_of_other_formulas": [{"formula": "LiSn", "space_group": "I4_1/amd", "share_of_atoms": 0.571, "formation_energy_eV_per_atom": -0.329, "structure_is_from": "the Materials Project"}, {"formula": "Sn", "share_of_atoms": 0.429}], "energy_above_that_mixture_meV_per_atom": 37}, "measured": ["Measured at an unlisted temperature: a = 10.274 Å and c = 3.125 Å (Hansen and Chang, Acta Crystallographica B 25, 2392, 1969; COD 2106975). The relaxed volume is 0.4% smaller. In the measured cell, the relaxed fractional coordinates put every atom within 0.05 Å of its measured place.", "The measured voltage against the metal of its Li atoms is 0.75 V, between Li₂Sn₅ and β-Sn, by galvanostatic cycling at low current (quoted by Lippens et al., Mössbauer Spectroscopy: Applications in Chemistry and Materials Science, 2023).", "Measured: volume 23.56 Å³/atom (diffraction)."], "structure": {"cell": {"a": 10.269, "c": 3.115}, "sites": [["Li", "4g", 0.1749, 0.6749, 0], ["Sn", "2c", 0, 0.5, 0.5], ["Sn", "8j", 0.0687, 0.205, 0.5]], "relaxed_in": "r²SCAN", "before_relaxation": {"source": "a measured one from the Crystallography Open Database", "space_group": "P4/mbm", "cell": {"a": 10.274, "c": 3.125}, "sites": [["Li", "4g", 0.172, 0.672, 0], ["Sn", "2c", 0, 0.5, 0.5], ["Sn", "8j", 0.0676, 0.2046, 0.5]]}}, "notes_on_the_results": {"notes": ["The relaxed crystal is itself among the listed phases, one from the Materials Project, and the Materials Project or the COD lists a sample in its space group.", "No moments survive from a start with parallel spins."]}, "run_times": {"relaxation_and_ground_state": ["r²SCAN single point, 4 runs (14 atoms): from 13 s (108 k-points, light settings) to 32 s (256 k-points) on 4 vCPUs (AMD EPYC), summing to 82 s.", "r²SCAN relaxation, 2 runs (14 atoms, 4 steps): 10 s (108 k-points) and 12 s (256 k-points) on 16 vCPUs (AMD EPYC).", "r²SCAN single point with band energies (14 atoms, 144 k-points, bands at 102 k-points): 10 s on 16 vCPUs (AMD EPYC).", "r²SCAN single point with density of states (14 atoms, 81 k-points, 648-point k-mesh for the density of states): 7 s on 16 vCPUs (AMD EPYC).", "r²SCAN+SOC single point with density of states (14 atoms, 81 k-points, 648-point k-mesh for the density of states): 35 s on 16 vCPUs (AMD EPYC).", "Together these used 25 vCPU-minutes."]}}